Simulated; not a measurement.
{"formula": "(NH4)2Fe(C2O4)Cl3·2H2O", "space_group": "P2_1/m", "property": "magnetocrystalline anisotropy and orbital moments", "method": {"name": "r²SCAN with spin–orbit coupling, in the projected form, by second variation", "program": "dft", "known_error": "On insulators with first-row d³ or high-spin d⁵ ions in our tests, it missed the measured anisotropy by up to 0.35 meV per magnetic atom. On eight of those in the DFT code, second variation missed by up to 0.13 meV, which was half of that crystal's measured value, and gave the wrong sign for one with a tiny anisotropy. r²SCAN has no unique form for spins that can tilt. On 60 random magnets with small cells, in the DFT code but with older PAW data and coarser k-meshes, the spin–orbit part in its multicollinear form, which we trust less, differed from the projected form's by a median of 21%, and had the other sign for 6. In the projected form, second variation came within 10% of self-consistent runs for 56 of the 58 of those that had both."}, "notes": ["These values belong to the calculated collinear order, which may well not be the real one, and another order would have others.", "The anisotropy is for 0 K, and includes the dipolar energy. We haven't tested the orbital moments against measurements.", "An element's sites are numbered as they come in the structure.", "The remaining notes are on the crystal's structure and ground state.", "In our tests on oxides, the gap in r²SCAN with a U missed measured ones by 0.5 eV on average, and was about as often too wide as too narrow.", "r²SCAN+U+rVV10 can choose the wrong magnetic order, or give one to a crystal that really has none."], "caution": "Some of these results are doubtful; see the notes after them.", "structure": {"cell": {"a": 8.801, "b": 7.416, "c": 9.122, "beta": 100.65}, "sites": [["N", "2e", 0.1567, 0.25, 0.4097], ["N", "2e", 0.5438, 0.25, 0.0734], ["H", "2e", 0.0662, 0.25, 0.4666], ["H", "2e", 0.2665, 0.25, 0.4789], ["H", "2e", 0.4655, 0.25, 0.6738], ["H", "2e", 0.5472, 0.25, 0.5381], ["H", "2e", 0.4491, 0.25, 0.1233], ["H", "2e", 0.5056, 0.25, 0.9606], ["H", "4f", 0.0654, 0.6407, 0.9009], ["H", "4f", -0.1517, 0.6382, 0.6569], ["H", "4f", 0.3919, 0.6351, 0.8934], ["Fe", "2e", 0.8802, 0.25, 0.8081], ["C", "4f", 0.1944, 0.1457, 0.8165], ["O", "2e", 0.4466, 0.25, 0.5663], ["O", "2e", 0.9439, 0.25, 0.0407], ["O", "4f", 0.062, 0.0718, 0.8133], ["O", "4f", 0.3183, 0.0679, 0.8213], ["Cl", "2e", 0.8355, 0.25, 0.5433], ["Cl", "4f", 0.2856, 0.5125, 0.1769]], "relaxed_in": "r²SCAN+U+rVV10 (U = 2.5 eV on Fe)", "starting_structure": "a measured one from the Crystallography Open Database"}, "values": {"anisotropy_constant_MJ_per_m3": 0.019, "anisotropy_energy_meV_per_magnetic_atom": 0.035, "easy_axis": "[1 0 0.86]", "hard_axis": "b", "direction_is_clear_of_the_known_error": false, "orbital_moments_μB": {"spins along [1 0 0.86]": {"Fe": 0.024, "Cl1": 0.003, "Cl2": 0.004}, "spins along [−0.88 0 1]": {"Fe": 0.023, "Cl1": 0.003, "Cl2": 0.004}}}, "ground_state": {"method": "r²SCAN+U+rVV10", "program": "dft", "energy_above_hull_meV_per_atom": 59, "magnetic_order": "antiferromagnetic"}, "notes_on_the_results": {"notes": ["In the calculated order, spins are opposed in all of the Fe–Fe pairs at 5.27 Å and in all at 7.36 Å. The real crystal's pattern can be another.", "Spin–orbit coupling is added to the collinear state by second variation. In r²SCAN the spin moments within atomic spheres are Fe ±3.91, O2 ±0.03, O3 ±0.07, Cl1 ±0.11, Cl2 ±0.13 μB. This calculation leaves out the U, so its moments and gap differ from the ground state's. Without spin–orbit coupling, and on a rough k-mesh, the gap is about 1.8 eV.", "The easiest direction comes out as [1 0 0.86]. Spins along [−0.88 0 1] cost 0.0351 meV per magnetic atom more, and along b, the hardest, 0.1454. The barrier between the first two is K = 0.0192 MJ/m³, to within about 0.0023 from the k-points and their smearing. K is less than semilocal functionals usually miss by in an insulator, so which direction is easier isn't settled.", "In meV per magnetic atom, the energy along [−0.88 0 1] less that along [1 0 0.86] is made of +0.041 from spin–orbit coupling in second variation and −0.006 from the dipolar fields between the atoms (without a sample's shape). Half the change in each element's spin–orbit energy is N +0.000, H +0.000, Fe +0.021, C +0.000, O −0.001, Cl +0.020. That splits what two elements cause together equally between them, and would add up to the first part if second order were exact.", "Orbital moments are means over a site's atoms, projected on orthogonalised (Löwdin) atomic orbitals, in second variation, and positive where parallel to the atom's spin.", "The dipolar part is summed over the spin density of the run without spin–orbit coupling. It leaves out each atom's field on itself, taking an atom to be all the points that lie nearest to it. With touching spheres as the atoms, it would be −0.005 meV per magnetic atom, in place of −0.006.", "In its projected form, r²SCAN sees the spin density only along the direction that is being tested, so a tilt of the spins away from that direction has no exchange field.", "The finest k-mesh has 216 points, with a smearing of 0.05 eV. The directions are compared by their free energies at that smearing. The PAW data and the cutoff, of 594 eV, are the defaults of the DFT code.", "The remaining notes are on the crystal's structure and ground state.", "The crystal's relaxation moved far from the starting structure."]}, "run_times": {"this_property": ["r²SCAN single point (52 atoms, 3×3×3 k-mesh, spin-polarised): 25 s on 8 vCPUs (Intel Xeon).", "NumPy and SciPy, dipolar sum over the spin density: 35 s on 8 vCPUs (Intel Xeon).", "r²SCAN single point with force-theorem magnetic anisotropy, continued from the converged state (52 atoms, 3×3×3 k-mesh, 6×6×6 k-mesh for the non-self-consistent bands, spin-polarised): 3.8 min on 8 vCPUs (Intel Xeon).", "Together these used 39 vCPU-minutes."]}}